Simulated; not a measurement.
{"property": "XPS core-level shifts at a defect", "host": "zinc-blende GaAs", "formula": "GaAs", "space_group": "F-43m", "defect": "an interstitial Cu", "symbol": "Cu_i(+1)", "charge": 1, "series": ["Core-level shifts of Cu in zinc-blende GaAs", "Core-level shifts of the host's atoms around an interstitial guest in zinc-blende GaAs"], "method": "Every value is calculated by DFT, and not measured, in the plane-wave PAW program VASP 6.6.1. The cell has 216 sites, on a lattice from r²SCAN in our DFT code, with one mean-value k-point, a cutoff of 410 eV, a finer grid for the density than usual and the PAW files As_GW, Cu and Ga_GW. The Ga that gets a hole has Ga_d_GW instead, whose d shell is in the valence, both with the hole and without, but not in the relaxation or the table of atoms. The start is the lowest state of this charge in an earlier search of many sites, shapes and spins, in r²SCAN and HSE06. Its relaxation is in the meta-GGA r²SCAN, as a closed shell. That state's bonds, charges and core levels are used to choose at most three atoms, within 5.5 Å of the defect. On that structure, r²SCAN, the screened hybrid HSE06 and the GGA PBEsol give each one's binding energy as the difference of two total energies (ΔSCF), without and with a whole core hole. Its electron leaves the cell, the valence electrons relax, and the atoms and the other core electrons are held. The hole has no spin, and there is no spin–orbit coupling. Such an energy holds a constant of the PAW file, so only its shift is given, from a reference in the same supercell. Our own code aligns each cell with the perfect one by its far atoms' core levels, and takes out the potential of a charged defect's images, as Kumagai and Oba's point charges (Phys. Rev. B 89, 195205) in the crystal's calculated static permittivity. Bader charges are from critic2, with the smooth valence density summed in the whole density's basins, so they can differ from all-electron ones. The warm-ups start from neutral atoms' density, which in a charged cell draws a harmless warning from VASP's mixer (BRMIX).", "definitions": "A positive shift is to a higher binding energy. It's that between two peaks of one sample, with one Fermi level, in the limit of few defects. A defect that moves the Fermi level also moves all the peaks together, which isn't counted. A charged defect's own potential is counted, with no screening by free carriers or by a nearby defect of the other sign. The initial-state part is from the Kohn–Sham core level in the ground state, and the screening part is the rest, which is negative where the electrons screen the hole better than at the reference. The final state is the one that an SCF with a closed shell reached, and there are no satellites, widths or intensities. Few atoms lie beside a dilute defect, so a shift doesn't show that its peak could be seen. A small v is a vacancy.", "lab_check": "This method missed its lab check, whose mark was a mean miss of 25%. On 36 shifts of a host's atom with one or two known bonds changed, r²SCAN's mean miss was 0.63 eV, or 56% of the measured shifts' mean size (59% in HSE06 and 52% in PBEsol). Of the 34 that were measured at 0.3 eV or more, it gave 33 the right sign and 1 almost no shift, but it gave the smaller shift of Si–H in silicon the wrong sign. All are lines of O, C, Si, Ge or As, so no metal's line was checked, and none was measured at a lone defect in a bulk crystal. They are of the same bond at a surface, at an interface or in a film, where its strain, screening and charge differ. Our shift was too large in 13 of the 14 where our defect was charged (mostly O–H), and too small in 15 of the 22 where it was neutral. On 6 shifts between two forms of a guest, mostly in heavily doped or implanted samples, r²SCAN's mean miss was 2.55 eV (89%), with every sign right. Most of that miss is from two shifts in SiO₂ between forms of opposite charge, which it made about 2.5 times too large.", "known_error": "In our tests in r²SCAN, a cell about twice as large moved 35 shifts at 16 charged defects by a mean 0.02 eV (1.5% of their mean size) and at most 0.08, and 12 shifts at 6 neutral ones by a mean 0.04 eV (6%) and at most 0.15, at a deep defect in silicon. A cutoff of 600 eV with harder PAW files for the light elements moved 20 shifts by a mean 0.01 eV (0.7%). Like atoms' core levels in the perfect cells differ by up to 0.04 eV, and mostly by under 0.01, so a shift of under 0.1 eV means little. Searching 47 defects again, with three times the random moves, found a state that was over 0.1 eV lower at 5 of their 154 stable charges (3%), all in oxides.", "notes": ["With one k-point, atoms that should be alike beside a deep defect in silicon can differ in their places and shifts, and the most shifted of them is the one given. This host's narrow gap probably gives it the same error.", "This PAW file for As freezes the shallow 3d shell that holds the hole, which can put its shifts off, above all beside O or F. "], "lines": [{"line": "Cu 2p", "atom": "Cu1", "which": "the defect's own Cu", "neighbours_in_r²SCAN": "4 As at 2.50 to 2.51 Å and 6 Ga at 2.87 to 2.89 Å", "Bader_charge_in_r²SCAN_e": 0.29, "against": "the line of Cu_Ga(-2) in the same crystal", "shift_eV": {"r²SCAN": 1.71, "HSE06": 1.82, "PBEsol": 1.5}, "agreement_between_methods": "The three methods agree on the sign. They span 0.32 eV, or 19% of their mean size.", "parts_in_r²SCAN_eV": {"initial_state": 1.17, "screening": 0.54}, "alignment_and_images_included_in_r²SCAN_eV": 0.55, "reference_sites_in_r²SCAN": [{"neighbours": "4 As at 2.35 to 2.36 Å", "Bader_charge_e": 0.18}]}, {"line": "As 3d", "atom": "As3", "which": "the As whose bonds the defect changes most, or one of several such, which is on or near a site of its own, 2.5 Å from the nearest part of the defect", "neighbours_in_r²SCAN": "1 Cu at 2.50 Å and 4 Ga at 2.50 Å", "Bader_charge_in_r²SCAN_e": -0.72, "against": "the line of As in the perfect crystal", "shift_eV": {"r²SCAN": 0.32, "HSE06": 0.33, "PBEsol": 0.3}, "agreement_between_methods": "The three methods agree on the sign. They span 0.03 eV, or 9% of their mean size.", "parts_in_r²SCAN_eV": {"initial_state": 0.38, "screening": -0.06}, "alignment_and_images_included_in_r²SCAN_eV": 0.19, "reference_sites_in_r²SCAN": [{"neighbours": "4 Ga at 2.45 Å", "Bader_charge_e": -0.67}]}, {"line": "Ga 2p", "atom": "Ga6", "which": "of the Ga at and around the defect, the one with the largest initial-state shift, which is on or near a site of its own, 2.9 Å from the nearest part of the defect", "neighbours_in_r²SCAN": "4 As at 2.44 to 2.50 Å and 1 Cu at 2.87 Å", "Bader_charge_in_r²SCAN_e": 0.66, "against": "the line of Ga in the perfect crystal", "shift_eV": {"r²SCAN": 0.29, "HSE06": 0.3, "PBEsol": 0.26}, "agreement_between_methods": "The three methods agree on the sign. They span 0.04 eV, or 14% of their mean size.", "parts_in_r²SCAN_eV": {"initial_state": 0.31, "screening": -0.02}, "alignment_and_images_included_in_r²SCAN_eV": 0.19, "reference_sites_in_r²SCAN": [{"neighbours": "4 As at 2.45 Å", "Bader_charge_e": 0.67}]}], "structure_in_r²SCAN": {"shape": "One Cu lies between the sites, with 4 As at 2.50 to 2.51 Å and 6 Ga at 2.87 to 2.89 Å.", "largest_force_eV_per_Å": 0.02, "triplet_above_the_closed_shell_at_this_structure_and_k_point_eV": 1.47, "nearest_and_most_shifted_atoms": {"columns": "atom, x, y and z (Å from the defect's middle), Bader charge (e), and initial-state shift (eV; As 3d, Cu 2p and Ga 2p) from its own site in the perfect crystal, or for one of the defect's own atoms from its reference. The initial-state shifts of Ga are rough here, with the d shell frozen, which has moved them by up to 0.6 eV, or more than their size", "rows": ["Cu1 0.000 0.000 0.000 +0.29 +1.17", "As2 1.442 -1.448 1.442 -0.71 +0.38", "As3 1.439 1.447 -1.452 -0.72 +0.38", "As4 -1.452 1.447 1.439 -0.72 +0.38", "As5 -1.450 -1.443 -1.450 -0.72 +0.38", "Ga6 -0.005 0.000 2.873 +0.66 +0.34", "Ga7 2.874 0.000 -0.005 +0.66 +0.34", "Ga8 -0.005 -2.879 -0.005 +0.66 +0.33", "Ga9 -0.006 2.881 -0.006 +0.65 +0.33", "Ga10 -0.006 0.002 -2.886 +0.66 +0.33", "Ga11 -2.886 0.002 -0.006 +0.66 +0.33", "As12 1.419 1.425 4.252 -0.66 +0.21", "As13 4.252 1.425 1.419 -0.66 +0.21", "As14 -1.430 -1.424 4.252 -0.66 +0.21", "As15 4.253 -1.424 -1.430 -0.66 +0.21", "As16 1.419 4.259 1.419 -0.66 +0.21"]}, "references": {"Cu_Ga(-2)": "One Cu lies on a 4-fold site of Ga, with 4 As at 2.35 to 2.36 Å."}, "primitive_cell_Å": ["2.8340 -2.8341 0.0000", "-2.8340 0.0000 -2.8340", "2.8340 2.8341 0.0000"], "supercell_matrix": [[3, 6, 3], [3, 0, 3], [3, 0, -3]], "nearest_image_Å": 17}, "run_times": ["r²SCAN relaxation in VASP, with core levels and a triplet's single point, 2 runs (216 to 217 atoms): 1,323 to 2,757 s each on 16 vCPUs (AMD EPYC).", "r²SCAN relaxation of the perfect cell in VASP, with core levels (216 atoms): 655 s on 16 vCPUs (AMD EPYC).", "r²SCAN single point in VASP, and its Bader charges in critic2, 3 runs (216 to 217 atoms): 976 to 1,359 s each on 16 vCPUs (AMD EPYC, Intel Xeon).", "r²SCAN single points without a core hole and with each, in VASP, from a semilocal warm-up, 5 runs (216 to 217 atoms): 730 to 2,038 s each on 16 vCPUs (AMD EPYC).", "HSE06 single point without a core hole, in VASP, from a semilocal warm-up, 5 runs (216 to 217 atoms): 1,531 to 6,104 s each on 16 vCPUs (AMD EPYC, Intel Xeon).", "HSE06 single point with a core hole, in VASP, from a semilocal warm-up, 6 runs (216 to 217 atoms): 1,321 to 3,200 s each on 16 vCPUs (AMD EPYC, Intel Xeon).", "PBEsol single points without a core hole and with each, in VASP, from a semilocal warm-up, 5 runs (216 to 217 atoms): 524 to 1,096 s each on 16 vCPUs (AMD EPYC, Intel Xeon).", "PBEsol single point without a core hole, in VASP, from a semilocal warm-up (216 atoms): 140 s on 16 vCPUs (Intel Xeon)."]}